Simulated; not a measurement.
{"formula": "V2AlC", "space_group": "P6_3/mmc", "property": "sound speeds, the Debye temperature, and rough estimates of the thermal conductivity", "method": {"name": "Christoffel's equation for sound, starting from the crystal as relaxed in vdW-DF2", "program": "VASP 6.6.1", "run_in": "vdW-DF2", "by_quantity": ["Debye temperature, longitudinal speed of sound, transverse speed of sound: vdW-DF2, from the elastic constants"], "in_general": "The elastic constants, from strained cells in the ground state's own method, give the speeds and the Debye temperature. Cahill's model gives the conductivity of a glass, and Slack's formula a rough one for the crystal, with no scattering calculated and the anharmonicity guessed from Poisson's ratio. In our test on 51 measured crystals, with r²SCAN's elastic constants, Slack's was typically off by a factor of 2.6, either way. The ground state's own program gives the stresses. Our own scripts fit the elastic constants to them, and apply the published formulas."}, "structure": {"cell": {"a": 2.955, "c": 13.246}, "sites": [["V", "4f", "1/3", "2/3", 0.5863], ["Al", "2c", "1/3", "2/3", 0.25], ["C", "2a", 0, 0, 0]], "relaxed_in": "vdW-DF2", "starting_structure": "a calculated one from the Materials Project"}, "values": {"longitudinal_sound_speed_of_a_polycrystal_in_km/s": 8.1, "shear_sound_speed_of_a_polycrystal_in_km/s": 4.96, "Debye_mean_of_the_sound_speeds_in_km/s": 5.47, "highest_sound_speed_in_any_direction_in_km/s": 8.35, "lowest_sound_speed_in_any_direction_in_km/s": 4.53, "acoustic_impedance_of_a_polycrystal_in_MRayl": 37.9, "Debye_temperature_from_the_elastic_constants_in_K": 701, "least_lattice_thermal_conductivity_at_300_K_by_Cahill's_model_in_W/(m_K)": 1.4, "lattice_thermal_conductivity_at_300_K_by_Slack's_formula_in_W/(m_K)": null}, "notes_on_the_results": {"notes": ["Sound, from the elastic constants by VASP's vdW-DF2: in a polycrystal 8.10 km/s lengthwise and 4.96 in shear, from a bulk modulus of 154 GPa, a shear modulus of 115 GPa and a density of 4.67 g/cm³. Its acoustic impedance is 37.9 MRayl.", "The three waves' speeds in km/s are 7.86, 5.32 and 4.91 along a; 7.88, 5.32 and 5.32 along c. Over all directions they range from 4.53 to 8.35.", "Debye temperature: 701 K, from a mean speed of 5.47 km/s, which is over the single crystal's directions and weights the slowest waves most.", "Cahill's model gives 1.40 W/(m K) at 300 K for the conductivity that its lattice would have as a glass, which is roughly the least that it could have.", "In vdW-DF2 it is a metal, whose electrons carry and scatter heat, so Slack's estimate is left out."]}, "run_times": {"this_calculation": ["The learned potential PET-OMat, finite-difference Hessian to precondition DFT's relaxation, 4 runs (8 atoms): 9 to 10 s each on 4 vCPUs (AMD EPYC), summing to 38 s.", "VASP, vdW-DF2 relaxation in a fixed cell for the elastic constants, 4 runs (8 atoms, 2,645 k-points, 3 steps): 5.5 to 27 min each on 16 vCPUs, summing to 61 min.", "Together these used 16 vCPU-hours."]}}